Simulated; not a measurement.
{"material": "amorphous SiO₂/largely crystalline HfO₂ with an oxide layer of 75% Li and 25% Y", "family": "dipole layers between amorphous silica and largely crystalline hafnia", "design": {"dopant": "Y", "codopant": "Li", "share": 75}, "added_cations_1e14_per_cm2": {"Li": 5.44, "Y": 1.81}, "method": "Learned potentials made this structure. NEP89 quenched the two films, and PET-MAD relaxed them, and then, with every mass set to 25 u, melted the middle of the stack at 5000 K, held it at 3200 K for 4.5 ps, cooled it to 1400 K in 9 ps and then to 100 K, and relaxed it. r²SCAN at 500 eV (PAW, Γ point, dipole correction) then relaxed it for up to 12 steps, towards 0.12 eV/Å. Atoms tagged 0 stayed where the potentials put them, and those tagged 2 moved as one body. The undoped stacks' and crystalline oxides' values were calculated beforehand in the DFT code, with the same PAW files. A threshold shift is the vacuum step of a blank, which is the same stack with a layer of HfO₂, less this stack's.", "check_against_measurements": "This method missed its check: for six elements, differences between mean shifts were 0.32 V off, where 0.25 was allowed and predicting no change gives 0.44. That supports a large change's direction, and not its size. The other quantities are unchecked. No measured shift was compared for Li. Measured with Y alone, in other stacks: −0.14 V for 0.1 nm of its oxide, and −0.22 V for 0.7 nm (Zheng et al., IEEE Transactions on Electron Devices, 2022).", "limits": "There is no silicon channel, gate metal or fixed charge, and the layer was put at the interface by hand. The potentials have no explicit long-range electrostatics. PET-MAD's energies favour large dipoles more than r²SCAN's do, so it probably exaggerates differences between layers. The slab's free faces can set its gap. The melt's height is fixed by an assumed volume for each oxide, which the added thickness mostly repeats.", "note": "This is one small glass. Its step scatters from glass to glass by 0.6 to 1.2 V, depending on the layer, so only the mean of many is a prediction. A state's shares are as the DFT code divides it among the atoms, and another division would give other shares.", "zero_of_the_shifts": "The blank only adds HfO₂ to HfO₂, which should shift nothing, yet its vacuum step lies 0.26 ± 0.05 V from that of the stack with no layer, for an unknown cause. So the zero of these shifts is unsure by about that much, and those from the blank were mostly more negative than the measured ones.", "threshold_shift_of_all_cells_V": {"mean": -0.751, "standard_error": 0.082, "cells": 127, "mean_from_the_stack_with_no_layer": -0.49}, "r2SCAN": {"vacuum_step_hafnia_less_silica_eV": -0.71, "slab_gap_eV": 3.764, "highest_filled_state_shares": {"O": 0.93, "Si": 0.04, "Hf": 0.0, "Li": 0.03, "Y": 0.0}, "lowest_empty_state_shares": {"O": 0.54, "Si": 0.09, "Hf": 0.01, "Li": 0.02, "Y": 0.35}, "threshold_shift_V": -0.783, "largest_force_left_eV_per_angstrom": 0.662, "dopants": {"Li": {"effective_coordination_number": 3.18, "oxygen_bond_angstrom": 1.915, "share_of_its_oxygens_on_Si": 0.71, "share_of_its_oxygens_on_Hf": 0.47}, "Y": {"effective_coordination_number": 3.83, "oxygen_bond_angstrom": 2.154, "share_of_its_oxygens_on_Si": 0.75, "share_of_its_oxygens_on_Hf": 0.38}}, "Si_O_Si_bridges": 40, "oxygens_on_one_Si": 16, "O_O_bonds": 0}, "HSE06_on_that_structure": {"vacuum_step_hafnia_less_silica_eV": -0.813, "slab_gap_eV": 4.8}, "structure_from_the_learned_potentials": {"cell_angstrom": [10.5, 10.5, 28.0], "elements": "O Si Si O O Si Si O O Si O O Si O O O O O Si O O O O O O O O O Si O O Si O O O Si Si O O O Si O O O Si O O Si O O Si Si Si O Si O O O O Si O O Si Si Si O Si Si O O O O Hf Hf O Hf Hf O O O Hf Hf O O O O O O O O O O Hf O O O Hf Hf Hf O O O O O O Hf O Hf O O O O O O O O O Hf Hf Hf O O O Hf O O O Hf O O Hf Hf Hf O O Hf O O Hf O O Hf O Hf Li Y Y O O Li O Li O O Li O Li Li", "tags": "10001011111010010011000010101010111011110000100001011100011010100010011012111211221212221212222112122111222112121122222121111112121121222211112211111111111111", "positions_angstrom": [[10.236, 0.023, 10.228], [2.773, 7.508, 6.297], [5.548, 6.995, 7.101], [3.584, 1.217, 8.042], [3.997, 0.027, 10.36], [3.217, 6.475, 8.808], [5.317, 7.244, 15.301], [1.777, 1.502, 10.038], [4.02, 10.223, 13.051], [3.657, 2.917, 14.951], [8.043, 2.375, 9.78], [2.497, 7.604, 7.897], [4.923, 0.046, 11.721], [8.548, 8.969, 6.139], [0.393, 4.509, 6.876], [1.582, 0.172, 12.323], [6.854, 7.806, 7.613], [10.115, 5.268, 9.239], [3.315, 1.32, 9.636], [2.818, 1.992, 13.84], [9.142, 8.653, 8.71], [6.147, 5.694, 6.34], [2.276, 0.732, 5.91], [8.913, 0.657, 7.677], [7.588, 3.864, 16.672], [10.33, 0.14, 5.532], [4.137, 2.624, 10.09], [8.212, 4.478, 7.583], [0.75, 0.902, 11.14], [4.796, 1.503, 5.76], [8.474, 6.96, 10.723], [2.027, 4.667, 6.83], [2.872, 6.772, 10.379], [10.45, 2.029, 11.921], [10.445, 3.815, 13.818], [0.05, 9.358, 9.13], [7.821, 3.244, 11.169], [5.375, 1.585, 12.016], [8.142, 2.582, 12.691], [0.442, 6.1, 11.457], [6.69, 4.342, 7.04], [7.545, 0.778, 5.416], [4.416, 7.71, 6.145], [2.776, 3.269, 6.42], [9.746, 2.5, 13.316], [5.593, 3.934, 8.183], [2.401, 5.958, 5.862], [9.656, 5.201, 7.692], [9.346, 6.672, 7.081], [9.435, 1.482, 14.579], [8.824, 0.057, 6.144], [4.843, 3.1, 11.51], [1.506, 7.307, 11.168], [0.86, 8.299, 10.036], [1.202, 10.078, 6.237], [2.55, 5.073, 8.318], [4.798, 6.534, 8.462], [1.694, 7.957, 12.633], [8.855, 4.45, 11.267], [6.364, 1.635, 6.173], [6.302, 3.784, 11.224], [6.475, 1.238, 7.755], [9.548, 5.769, 10.68], [3.366, 1.736, 6.527], [7.773, 1.135, 8.739], [0.888, 9.844, 7.828], [2.65, 0.43, 13.522], [8.456, 7.984, 7.405], [6.737, 3.186, 5.928], [3.815, 6.862, 14.828], [7.352, 10.408, 9.666], [1.851, 8.677, 5.644], [4.317, 3.01, 18.409], [4.485, 1.802, 22.158], [4.402, 9.937, 17.057], [7.856, 2.862, 18.415], [0.903, 8.182, 18.458], [2.734, 0.654, 22.582], [8.145, 9.317, 16.769], [2.233, 10.166, 14.878], [2.732, 9.719, 21.055], [6.237, 9.718, 21.053], [9.674, 3.685, 18.848], [4.485, 3.055, 20.576], [6.126, 8.527, 14.879], [6.237, 8.345, 22.523], [9.735, 8.344, 22.534], [7.996, 8.307, 20.572], [2.661, 7.137, 17.982], [2.732, 5.906, 22.583], [7.185, 6.573, 18.331], [4.485, 0.33, 20.767], [9.732, 4.464, 21.059], [7.984, 5.583, 20.763], [6.236, 0.653, 22.581], [2.658, 9.563, 18.892], [8.267, 8.17, 18.478], [4.484, 7.052, 22.155], [1.072, 3.124, 18.359], [0.976, 8.306, 20.572], [7.987, 3.057, 20.574], [9.822, 9.528, 18.99], [6.267, 9.29, 18.836], [0.685, 1.466, 17.051], [0.984, 0.334, 20.766], [2.731, 4.466, 21.061], [4.483, 5.58, 20.768], [9.766, 0.179, 16.205], [8.335, 1.27, 17.256], [6.236, 3.094, 22.529], [0.952, 9.386, 16.801], [7.987, 0.333, 20.763], [9.874, 9.194, 14.676], [9.884, 7.044, 18.143], [0.983, 3.055, 20.579], [2.73, 8.346, 22.523], [6.234, 5.905, 22.582], [7.987, 1.8, 22.157], [6.234, 4.467, 21.058], [6.282, 5.362, 17.152], [4.486, 8.305, 20.572], [3.577, 2.08, 16.36], [5.175, 3.229, 14.552], [6.442, 0.085, 17.074], [5.101, 7.228, 16.975], [5.97, 1.696, 18.193], [2.719, 1.711, 18.656], [7.986, 7.052, 22.154], [1.14, 6.686, 15.448], [9.73, 3.092, 22.533], [1.148, 8.388, 14.535], [2.506, 0.388, 17.159], [0.981, 7.053, 22.156], [2.726, 4.219, 19.024], [9.731, 5.901, 22.584], [9.735, 9.714, 21.057], [9.734, 0.649, 22.584], [0.982, 5.581, 20.768], [4.342, 8.416, 18.412], [6.42, 0.75, 15.245], [6.208, 4.119, 18.928], [2.691, 5.728, 16.401], [2.734, 3.095, 22.534], [0.984, 1.8, 22.161], [8.007, 8.55, 14.956], [7.061, 8.453, 10.22], [7.167, 2.641, 14.832], [1.22, 4.459, 16.936], [5.998, 9.38, 11.79], [5.343, 2.404, 8.723], [3.843, 4.025, 12.277], [1.913, 3.961, 13.101], [6.292, 5.925, 15.183], [4.395, 4.587, 17.085], [5.616, 10.009, 14.129], [2.842, 4.31, 14.848], [4.357, 5.088, 13.764], [0.26, 4.814, 15.327]]}, "structure_after_r2SCAN": {"cell_angstrom": [10.5, 10.5, 28.0], "elements": "O Si Si O O Si Si O O Si O O Si O O O O O Si O O O O O O O O O Si O O Si O O O Si Si O O O Si O O O Si O O Si O O Si Si Si O Si O O O O Si O O Si Si Si O Si Si O O O O Hf Hf O Hf Hf O O O Hf Hf O O O O O O O O O O Hf O O O Hf Hf Hf O O O O O O Hf O Hf O O O O O O O O O Hf Hf Hf O O O Hf O O O Hf O O Hf Hf Hf O O Hf O O Hf O O Hf O Hf Li Y Y O O Li O Li O O Li O Li Li", "tags": "10001011111010010011000010101010111011110000100001011100011010100010011012111211221212221212222112122111222112121122222121111112121121222211112211111111111111", "positions_angstrom": [[10.176, 0.055, 10.153], [2.773, 7.508, 6.297], [5.548, 6.995, 7.101], [3.584, 1.217, 8.042], [4.021, -0.095, 10.321], [3.217, 6.475, 8.808], [4.838, 6.833, 15.341], [1.811, 1.409, 10.051], [3.89, 9.918, 12.96], [3.499, 2.46, 14.912], [8.065, 2.381, 9.737], [2.497, 7.604, 7.897], [4.865, -0.103, 11.736], [8.548, 8.969, 6.139], [0.393, 4.509, 6.876], [1.459, -0.114, 12.192], [6.854, 7.806, 7.613], [10.115, 5.268, 9.239], [3.339, 1.22, 9.633], [2.686, 1.617, 13.731], [9.142, 8.653, 8.71], [6.147, 5.694, 6.34], [2.276, 0.732, 5.91], [8.913, 0.657, 7.677], [7.345, 3.233, 16.41], [10.33, 0.14, 5.532], [4.194, 2.49, 10.097], [8.212, 4.478, 7.583], [0.735, 0.818, 11.108], [4.796, 1.503, 5.76], [8.434, 6.868, 10.681], [2.027, 4.667, 6.83], [2.846, 6.744, 10.365], [10.542, 1.976, 11.948], [10.169, 3.496, 13.982], [0.05, 9.358, 9.13], [7.81, 3.154, 11.167], [5.32, 1.42, 12.089], [8.106, 2.3, 12.569], [0.398, 6.056, 11.454], [6.69, 4.342, 7.04], [7.545, 0.778, 5.416], [4.416, 7.71, 6.145], [2.776, 3.269, 6.42], [9.648, 2.186, 13.309], [5.593, 3.934, 8.183], [2.401, 5.958, 5.862], [9.656, 5.201, 7.692], [9.346, 6.672, 7.081], [9.299, 0.956, 14.356], [8.824, 0.057, 6.144], [4.83, 2.936, 11.544], [1.48, 7.248, 11.16], [0.836, 8.301, 10.068], [1.202, 10.078, 6.237], [2.55, 5.073, 8.318], [4.798, 6.534, 8.462], [1.744, 7.77, 12.649], [8.835, 4.368, 11.297], [6.364, 1.635, 6.173], [6.281, 3.643, 11.282], [6.475, 1.238, 7.755], [9.517, 5.692, 10.686], [3.366, 1.736, 6.527], [7.773, 1.135, 8.739], [0.888, 9.844, 7.828], [2.478, 0.047, 13.438], [8.456, 7.984, 7.405], [6.737, 3.186, 5.928], [3.28, 6.839, 14.956], [7.318, 10.413, 9.662], [1.851, 8.677, 5.644], [4.053, 2.314, 18.229], [4.179, 1.065, 21.964], [4.099, 9.288, 16.914], [7.537, 2.188, 18.157], [0.606, 7.534, 18.278], [2.428, -0.084, 22.389], [7.96, 8.672, 16.583], [2.019, 9.779, 14.769], [2.426, 8.982, 20.861], [5.931, 8.98, 20.86], [9.357, 2.959, 18.662], [4.178, 2.318, 20.383], [5.832, 8.05, 15.099], [5.931, 7.608, 22.33], [9.429, 7.607, 22.341], [7.689, 7.57, 20.378], [2.345, 6.465, 17.971], [2.426, 5.169, 22.39], [7.054, 5.859, 17.782], [4.179, -0.407, 20.574], [9.426, 3.727, 20.866], [7.678, 4.845, 20.57], [5.929, -0.084, 22.388], [2.339, 8.907, 18.735], [7.979, 7.479, 18.271], [4.178, 6.315, 21.961], [0.763, 2.399, 18.21], [0.67, 7.569, 20.378], [7.681, 2.32, 20.381], [9.529, 8.85, 18.791], [5.999, 8.563, 18.612], [0.405, 0.792, 16.91], [0.677, -0.404, 20.572], [2.425, 3.728, 20.868], [4.177, 4.842, 20.575], [9.552, -0.451, 15.963], [8.008, 0.655, 16.875], [5.93, 2.357, 22.336], [0.78, 8.736, 16.607], [7.68, -0.404, 20.569], [9.756, 8.592, 14.528], [9.615, 6.365, 17.976], [0.677, 2.318, 20.385], [2.424, 7.608, 22.329], [5.928, 5.167, 22.388], [7.68, 1.063, 21.963], [5.928, 3.729, 20.865], [5.944, 4.646, 16.8], [4.179, 7.568, 20.378], [3.308, 1.521, 16.246], [5.051, 2.781, 14.624], [6.163, -0.666, 16.747], [4.732, 6.499, 16.96], [5.689, 1.0, 17.92], [2.449, 1.03, 18.52], [7.68, 6.315, 21.961], [0.803, 6.067, 15.435], [9.424, 2.355, 22.339], [1.129, 7.799, 14.583], [2.267, -0.239, 16.998], [0.675, 6.316, 21.962], [2.41, 3.534, 18.821], [9.425, 5.164, 22.39], [9.428, 8.977, 20.863], [9.428, -0.088, 22.39], [0.676, 4.844, 20.574], [4.021, 7.783, 18.286], [6.137, 0.073, 14.94], [5.94, 3.458, 18.69], [2.296, 5.049, 16.452], [2.428, 2.358, 22.34], [0.677, 1.062, 21.967], [7.836, 7.829, 14.897], [7.113, 8.443, 10.252], [7.008, 1.902, 14.644], [0.854, 3.769, 16.809], [5.976, 9.25, 11.841], [5.32, 2.388, 8.694], [3.772, 3.797, 12.29], [1.726, 3.657, 13.177], [5.655, 5.485, 14.907], [4.064, 3.945, 16.991], [5.488, 9.248, 13.849], [2.725, 3.886, 14.799], [4.363, 4.562, 13.812], [-0.305, 4.477, 15.503]]}, "run_times": ["melt and quench of 2 cells with the learned potential PET-MAD, 64 runs (158 atoms): 1,985 to 5,179 s each on 4 vCPUs (AMD EPYC, Intel Xeon).", "r²SCAN relaxation, 127 runs (158 atoms): 90 to 595 s each on 16 vCPUs (AMD EPYC, Intel Xeon).", "HSE06 single point, 4 runs (158 atoms): 403 to 1,016 s each on 16 vCPUs (AMD EPYC, Intel Xeon)."]}